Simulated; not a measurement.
{"formula": "CsMgPuS3", "space_group": "Cmcm", "property": "orbital make-up of the electronic states", "method": {"name": "r²SCAN+rVV10, with Löwdin's projections of the states", "program": "our DFT code", "known_error": "In our tests on 61 crystals, our DFT code and VASP agreed within 0.05 eV on a centre and 1 point on a share nine times in ten, but another choice of orbitals often changes a share by 10 to 60% of itself, and typically moves a centre by 0.1 eV, or by 0.3 for an early metal's d and 0.7 for a metal's p."}, "notes": ["Our DFT code projects the states on free atoms' orbitals, made orthogonal by Löwdin's method, and our own script averages over energy, so counts and shares are approximate.", "A shell's centre is the mean energy of the middle 80% of its filled states, over all its element's atoms, and its marks are the means around their 10% and 90% points. Its count includes its share of the bonds, so a formally empty shell has one too.", "Energies are from the valence-band top, and states are counted down to −12 eV, or −17 for Cs 5p, Pu 6d and S 3p. A shell may have gaps between its marks, so its centre is a mean and needn't be a level. Weight in a distant band can pull a mark far out, and the centre too.", "In reality the 5f states of Pu are much changed by spin–orbit coupling and by correlation, which are left out, so their figures are only a rough guide.", "The shares of the highest filled and the lowest empty state are means over any states that are degenerate with them. Those within 0.3 eV can differ, since a flatter band nearby can outweigh that state.", "The rest of the states lies in shells that aren't named, such as most elements' outer s, or in no orbital, as between the atoms. Most metals' empty p shells aren't projected on, so their neighbours' counts and shares take in part of that weight.", "The empty d shell of Cs isn't projected on, so the other atoms' shares take in part of that weight.", "The d shell of Pu is wide enough to take in part of the neighbours' states, so its weight in the filled states can be too high.", "These states are calculated without spin–orbit coupling, which would split Cs 5p.", "The remaining notes are on the crystal's structure and ground state.", "A partly filled 5f shell has several states in r²SCAN, and a calculation can end in one that is up to 0.1 eV per atom above the lowest, with another gap and another ranking of the magnetic orders.", "r²SCAN puts the filled 5f levels of plutonium too high and the empty ones too low, so the real gap may be much wider than r²SCAN's.", "With spin–orbit coupling a gap in r²SCAN+rVV10 is usually too narrow, so it needn't be nearer the real one than the gap without.", "r²SCAN+rVV10 can choose the wrong magnetic order, or give one to a crystal that really has none."], "caution": "The crystal's structure or ground state is in some doubt; see the notes after the results.", "values": {"filled_shells": {"Cs 5p": {"electrons_per_atom": 6.0, "centre_eV": -8.71, "lower_mark_eV": -9.0, "upper_mark_eV": -8.5}, "Pu 6d": {"electrons_per_atom": 2.1, "centre_eV": null, "lower_mark_eV": null, "upper_mark_eV": -2.4}, "Pu 5f": {"electrons_per_atom": 5.3, "centre_eV": -0.53, "lower_mark_eV": -2.1, "upper_mark_eV": 0.0}, "S 3p": {"electrons_per_atom": 4.9, "centre_eV": -2.75, "lower_mark_eV": -4.1, "upper_mark_eV": -1.8}}, "shares_within_0.3_eV_of_the_valence_band_top_percent": {"Pu 5f": 93, "S 3p": 5, "Pu 6d": 1, "the rest": 1}, "shares_within_0.3_eV_of_the_conduction_band_bottom_percent": {"Pu 5f": 89, "S 3p": 7, "Pu 6d": 1, "the rest": 3}, "shares_of_the_highest_filled_state_percent": {"Pu 5f": 98, "S 3p": 2}, "shares_of_the_lowest_empty_state_percent": {"Pu 5f": 90, "S 3p": 5, "Pu 6d": 1, "the rest": 4}}, "structure": {"cell": {"a": 4.206, "b": 15.122, "c": 10.95}, "sites": [["Cs", "4c", 0, 0.2618, 0.25], ["Mg", "4c", 0, 0.5384, 0.25], ["Pu", "4a", 0, 0, 0], ["S", "4c", 0, 0.951, 0.25], ["S", "8f", 0, 0.3841, 0.5583]], "relaxed_in": "r²SCAN+rVV10", "starting_structure": "a calculated one from the Alexandria database"}, "ground_state": {"method": "r²SCAN+rVV10", "program": "our DFT code", "energy_above_hull_meV_per_atom": 41, "magnetic_order": "antiferromagnetic"}, "notes_on_the_results": {"notes": ["Part of Pu 6d lies far down, among the s bands, which pull its lower mark down to −12.6 eV, and can pull its centre too, which comes out at −5.08 eV, so neither is given as a value.", "The highest energy at which Cs 5p holds most of the states is −8.43 eV, and the next band begins 3.30 eV above that.", "The remaining notes are on the crystal's structure and ground state.", "The ground state's moments on plutonium are the spins alone, without the orbital moments that spin–orbit coupling brings. The real moments on plutonium, and their order, may be quite different, or they may vanish."]}, "run_times": {"this_property": ["Our DFT code, r²SCAN+rVV10 single point with density of states (24 atoms, 36 k-points, 280-point k-mesh for the density of states, spin-polarised): 2.6 min on 16 vCPUs (Intel Xeon)."]}}